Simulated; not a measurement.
{"formula": "La3NbO7", "space_group": "Pnma", "property": "Seebeck coefficient against doping and temperature", "of": {"carriers": "holes"}, "method": {"name": "Boltzmann equation at a constant relaxation time, on r²SCAN's bands with spin–orbit coupling", "program": "The DFT code and BoltzTraP2 26.3.1", "known_error": "In our only tests with gaps over 1 eV in r²SCAN, on three oxides and TiCoSb, whose gaps reach 2.2 eV, it fell short of all 14 measured coefficients, typically by a third. Our checks add no k-points between the lines that a note describes, so a value can occasionally be off by several times what they show, above all where many bands cross near an edge, as in a supercell."}, "notes": ["Each mass is that of one parabolic band with as many holes and the same conductivity or Seebeck coefficient.", "The values without an axis are for grains of all orientations side by side.", "While one sign of carrier conducts, the coefficient depends on how the relaxation time changes with energy, and not on its length. The second set of values has scattering in proportion to the density of states, which in doped crystals missed measurements by more, nearly always falling short, and sometimes had the wrong sign.", "The highest power factor is sought among the dopings of 10¹⁷ to 10²¹ per cm³ that give the coefficient the carriers' own sign, and leave the Fermi level within 0.5 eV of the gap.", "Doping only moves the Fermi level in the static crystal's bands, which is crude at 10²¹ per cm³. Phonon drag and polarons are left out, and whether the crystal can be so doped or so heated isn't calculated.", "The remaining notes are on the crystal's structure and ground state.", "In a wide-gap oxide of Ti, V, Nb, Ta, Mo or W, the gap in r²SCAN is typically 0 to 15% below the measured edge of absorption, by our tests."], "values": {"net_doping_per_cm3": [1e+18, 1e+19, 1e+20, 1e+21], "seebeck_coefficient_microvolt_per_K": {"300 K": [651, 453, 258, 89], "600 K": [726, 528, 330, 139], "900 K": [766, 568, 370, 174]}, "seebeck_coefficient_with_scattering_by_density_of_states_microvolt_per_K": {"300 K": [608, 410, 214, 41], "600 K": [678, 480, 282, 91], "900 K": [722, 524, 326, 129]}, "seebeck_coefficient_by_axis_microvolt_per_K": {"a": {"300 K": [662, 464, 268, 95], "600 K": [733, 534, 337, 143], "900 K": [773, 574, 376, 180]}, "b": {"300 K": [680, 481, 286, null], "600 K": [757, 558, 361, null], "900 K": [790, 592, 394, null]}, "c": {"300 K": [637, 439, 243, 69], "600 K": [706, 507, 309, 117], "900 K": [746, 548, 350, 153]}}, "conductivity_over_relaxation_time_1e18_per_ohm_m_s": {"300 K": [0.01, 0.1, 1.0, 8.7], "600 K": [0.0078, 0.078, 0.77, 6.5], "900 K": [0.0054, 0.054, 0.54, 4.6]}, "conductivity_over_relaxation_time_by_axis_1e18_per_ohm_m_s": {"a": {"300 K": [0.0031, 0.032, 0.32, 3.0], "600 K": [0.0026, 0.026, 0.25, 2.2], "900 K": [0.0019, 0.019, 0.18, 1.6]}, "b": {"300 K": [0.0081, 0.081, 0.83, null], "600 K": [0.008, 0.08, 0.8, null], "900 K": [0.0063, 0.063, 0.63, null]}, "c": {"300 K": [0.019, 0.19, 1.9, 14], "600 K": [0.013, 0.13, 1.2, 9.6], "900 K": [0.0081, 0.081, 0.8, 6.5]}}, "fermi_level_below_the_valence_band_top_eV": {"300 K": [-0.14, -0.08, -0.01, 0.09], "600 K": [-0.33, -0.21, -0.09, 0.05], "900 K": [-0.55, -0.37, -0.19, 0.0]}, "conductivity_mass_in_electron_masses": {"300 K": [2.8, 2.8, 2.8, 3.3], "600 K": [3.6, 3.6, 3.7, 4.3], "900 K": [5.2, 5.2, 5.3, 6.1]}, "seebeck_mass_in_electron_masses": {"300 K": [3.4, 3.4, 3.4, 3.1], "600 K": [3.0, 3.0, 3.0, 2.7], "900 K": [2.8, 2.8, 2.7, 2.5]}, "highest_power_factor_over_relaxation_time_1e10_W_per_m_K2_s": {"300 K": 8.6, "600 K": 14, "900 K": 14}, "doping_at_that_power_factor_per_cm3": {"300 K": 4e+20, "600 K": 6e+20, "900 K": 8e+20}, "seebeck_coefficient_at_that_power_factor_microvolt_per_K": {"300 K": 157, "600 K": 182, "900 K": 193}, "gap_of_these_bands_eV": 3.45}, "structure": {"cell": {"a": 7.763, "b": 11.172, "c": 7.681}, "sites": [["La", "4c", 0.0077, 0.25, 0.2191], ["La", "8d", 0.2491, 0.524, 0.0488], ["Nb", "4c", 0.506, 0.25, 0.752], ["O", "4c", 0.246, 0.25, 0.6804], ["O", "8d", 0.0332, 0.1291, 0.9472], ["O", "8d", 0.0399, 0.6189, 0.4108], ["O", "8d", 0.2534, 0.1187, 0.2745]], "relaxed_in": "r²SCAN", "starting_structure": "a measured one from the Crystallography Open Database"}, "ground_state": {"method": "r²SCAN", "program": "dft", "energy_above_hull_meV_per_atom": 0, "magnetic_order": "none"}, "notes_on_the_results": {"notes": ["The bands have a gap of 3.45 eV, against a gap of 3.46 eV without spin–orbit coupling. r²SCAN puts empty f bands too low and filled ones too high, so these results would be unreliable if the narrow f bands of La lay near a band edge, which this calculation doesn't tell.", "Within 0.3 eV of their top, the valence bands have maxima at Γ (one valley), at the zone-boundary point k = (0.5, 0.5, 0) (one valley, 0.21 eV lower) and at the zone-boundary point k = (0.5, 0, 0.5) (one valley, shared by 2 bands, 0.24 eV lower). Here k is in the reciprocal axes of the conventional cell. Valleys with a barrier of under 15 meV between them count as one. Where two bands cross, the interpolation can make the crossing look like a valley.", "The sums count the calculated bands' states within 1.2 eV of the band edges, with BoltzTraP2's limit on the Fermi function's argument (fd._FD_XMAX) set to 60. For the second set, our script finds the mean squared velocity at each energy in bins of 0.005 meV, on up to eight randomly shifted k-meshes.", "BoltzTraP2 interpolated the bands from 235 k-points that symmetry leaves distinct, and misses further points near the edges by about 1 meV. The crystal's lattice planes lie up to 11.2 Å apart, so each k-point near a band edge was put on a line of 12 across the zone, at right angles to those planes. As a check, the sums were repeated with lines of half as many, and with a Fourier series that is smoother from one line to the next, each time with other random shifts. That changes the given tables of Seebeck coefficients and conductivities by 5% or less, with a coefficient's size taken as at least 86 μV/K and at most 500. Any that it changes by over 5%, or doesn't give, is null, as is an axis's coefficient wherever its conductivity is. So is any mass or power factor that rests on one, or itself changes by over 10%, or whose best doping isn't settled."]}, "run_times": {"this_property": ["r²SCAN+SOC single point with band energies, 3 runs (44 atoms, 18 k-points): from 72 s (bands at 9 k-points) to 5.0 min (bands at 99 k-points) on 16 vCPUs, summing to 7.5 min.", "r²SCAN+SOC single point with band energies, 2 runs (44 atoms, 18 k-points): 4.3 min (bands at 73 k-points) and 5.7 min (bands at 72 k-points) on 16 vCPUs (Intel Xeon).", "BoltzTraP2, band interpolation and Boltzmann transport, 3 runs (44 atoms, 44 bands): from 19 s (139 irreducible k-points) to 21 s (235 irreducible k-points) on 4 vCPUs (AMD EPYC), summing to 59 s.", "BoltzTraP2, band interpolation and search for valleys (44 atoms, 44 bands, 96 irreducible k-points): 3 s on 4 vCPUs (AMD EPYC).", "Together these used 4.7 vCPU-hours."]}}